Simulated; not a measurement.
{"formula": "Bi2TeSe2", "space_group": "R-3m", "property": "surface energy and band edges", "of": {"face": "(0 1 -1 11)", "termination": "Se, with Bi at 0.48 Å and Te at 1.45 Å beneath it as cut"}, "method": {"name": "r²SCAN+rVV10 on a slab, with HSE06 for the band edges that are marked so", "program": "dft", "known_error": "In our tests on ten faces, ionisation energies were on average 0.4 eV off in HSE06 and 0.8 in r²SCAN, and up to 1.1 and 1.7 too low (MgO), and seven faces' affinities 0.3 and 0.4 eV off on average, and up to 0.9 and 1.2; the surface energy is untested."}, "notes": ["The band edges are the crystal's own, and leave out the face's states in the gap.", "Layers, chains or molecules can stay where the learned potential left them, with forces under the limit, so the outer atoms' moves are unsure.", "The cut isn't flat, but goes round some atoms.", "The cut breaks 2.8 Bi–Se (2.87 Å) and 2.8 Bi–Te (3.24 Å) bonds per nm², for the two new faces together.", "The slab is bare and stoichiometric. A learned potential (PET-OMat) chose its cut and starting positions, from which r²SCAN+rVV10 relaxed it, with its middle held. A reconstruction may have been missed.", "The remaining notes are on the crystal's structure and ground state.", "The ground state's two gaps alone don't show whether spin–orbit coupling has inverted the bands.", "Without spin–orbit coupling, the gap in r²SCAN+rVV10 of a compound of Pb, Bi or Po can be far wider than the real one, as it is in PbTe and Bi₂Te₃.", "With spin–orbit coupling a gap in r²SCAN+rVV10 is usually too narrow, unless the bands are inverted, so it needn't be nearer the real one than the gap without."], "caution": "Some of these results are doubtful; see the notes after them.", "structure": {"cell": {"a": 4.235, "c": 29.878}, "sites": [["Bi", "6c", 0, 0, 0.4043], ["Te", "3a", 0, 0, 0], ["Se", "6c", 0, 0, 0.2122]], "relaxed_in": "r²SCAN+rVV10", "starting_structure": "a calculated one from the Materials Project", "slab": {"atoms": 45, "thickness_A": 19.6, "surface_cell": {"a": 4.24, "b": 16.87, "gamma": 82.8}}}, "values": {"surface_energy_J_per_m2": 0.34, "ionisation_energy_eV": 5.31, "electron_affinity_eV": 4.32, "ionisation_energy_hse06_eV": 5.47, "electron_affinity_hse06_eV": 4.27, "gap_at_face_eV": 0.87, "filled_surface_states_above_valence_top_eV": 0.12, "tensile_surface_stress_averaged_over_directions_N_per_m": 0.2, "outer_atoms_move_out_from_slab_middle_A": {"Se": -0.11}}, "ground_state": {"method": "r²SCAN+rVV10", "program": "dft", "energy_above_hull_meV_per_atom": 41, "magnetic_order": "none"}, "notes_on_the_results": {"notes": ["The values leave out spin–orbit coupling, which takes the crystal's gap from 0.99 to 0.08 eV, and can move both band edges. If it inverts the bands, the real face may have states that cross the gap.", "The remaining notes are on the crystal's structure and ground state.", "Another structure of this formula, one from the Materials Project in space group R3m, lies 40 meV per atom below the crystal."]}, "run_times": {"this_property": ["The learned potential PET-OMat, first guess at the structure, which DFT may not use (5 atoms): 9 s on 4 vCPUs (AMD EPYC).", "The learned potential PET-OMat, screening and relaxations of candidate slabs, 2 runs (at most 128 atoms): 51 s (1 face) and 2.6 min (14 faces) on 16 vCPUs (AMD EPYC).", "r²SCAN+rVV10 relaxation in a fixed cell, 4 runs (cell with vacuum): from 20 s (10 atoms, 36 k-points, 4 steps) to 16 min (45 atoms, 12 k-points, 6 steps) on 16 vCPUs (AMD EPYC), summing to 23 min.", "r²SCAN+rVV10 single point, 5 runs: from 9 s (5 atoms, 196 k-points) to 26 s (15 atoms, 49 k-points, cell with vacuum) on 4 vCPUs (AMD EPYC), summing to 75 s.", "r²SCAN+rVV10 single point, 3 runs (cell with vacuum): from 52 s (30 atoms, 4 k-points) to 1.9 min (45 atoms, 14 k-points) on 16 vCPUs (AMD EPYC), summing to 3.9 min.", "r²SCAN+rVV10 single point with band energies, 2 runs (cell with vacuum): 18 s (15 atoms, 49 k-points, bands at 16 k-points) and 4.4 min (45 atoms, 14 k-points, bands at 26 k-points) on 16 vCPUs.", "r²SCAN+rVV10 single point with band energies, 2 runs (5 atoms, bands at 1 k-point): 5 s (121 k-points) and 6 s (100 k-points) on 4 vCPUs (AMD EPYC).", "HSE06 single point with band energies (5 atoms, 100 k-points, bands at 6 k-points): 72 s on 16 vCPUs (AMD EPYC).", "HSE06 single point, 2 runs (cell with vacuum): 26 s (10 atoms, 16 k-points) and 29 min (30 atoms, 4 k-points) on 16 vCPUs (AMD EPYC).", "Together these used 18 vCPU-hours.", "These runs were for 2 cuts of its faces together."]}}